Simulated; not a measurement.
{"formula": "LiIr(SO4)2", "space_group": "C2/m", "property": "refractive index and optical absorption", "method": {"name": "r²SCAN by independent particles, moved to HSE06's gap, without excitons, local fields, phonons or spin–orbit coupling", "program": "dft", "known_error": "In our tests on 54 crystals with direct gaps over 1.2 eV, it missed the refractive index measured below the gap by 3% on average, while Abbe numbers were about a quarter too high, and absorption near the edge was often only half the measured."}, "notes": ["If p, d or f levels of Ir form a band edge, spin–orbit coupling mixes them, which can brighten a weak or forbidden transition, though not one that parity forbids, and can shrink the spread between polarisations.", "If this gap lies between the filled and the empty d levels of Ir, excitations within that shell can absorb light far below it.", "The onsets share the error of HSE06's gap. We have no test on such crystals, and in our tests on nine compounds of Pd, Pt or Ir without moments, none an oxide, fluoride or chloride, HSE06 missed the measured gap by 0.3 eV on average, either way.", "Coordinates of k are in the reciprocal axes of the conventional cell.", "The remaining notes are on the crystal's structure and ground state.", "In our tests on compounds of Rh, Ir, Pd, Pt or Au with oxygen or a halogen, the gap in r²SCAN was typically 30 to 50% narrower than HSE06's, which may itself be too wide."], "structure": {"cell": {"a": 7.921, "b": 5.176, "c": 6.524, "beta": 92.04}, "sites": [["Li", "2a", 0, 0, 0], ["Ir", "2c", 0, 0, 0.5], ["S", "4i", 0.346, 0, 0.2664], ["O", "4i", 0.2413, 0, 0.0829], ["O", "4i", 0.2547, 0, 0.4611], ["O", "8j", 0.04, 0.2654, 0.7329]], "relaxed_in": "r²SCAN", "starting_structure": "a calculated one, made by putting other elements into a structure from the Materials Project or the Crystallography Open Database and relaxing it with the learned potential PET-OMat"}, "values": {"refractive_index_at_long_wavelengths": 1.8, "electronic_permittivity": 3.25, "refractive_index_at_589_nm": 1.83, "refractive_index_at_589_nm_by_polarisation": {"at 42° from a": 1.81, "along b": 1.84, "at 44° from c": 1.84}, "birefringence_at_long_wavelengths": 0.03, "birefringence_at_589_nm": 0.034, "abbe_number": 45, "onset_of_direct_absorption_at_1_per_μm_eV": 4.07, "onset_above_band_gap_eV": 0.43, "onset_of_direct_absorption_at_10_per_μm_eV": 6.02, "direct_absorption_at_589_nm_per_μm": 0, "efficiency_of_an_ideal_solar_cell_0.5_μm_thick_by_direct_absorption_percent": 0.1}, "ground_state": {"method": "r²SCAN", "program": "dft", "energy_above_hull_meV_per_atom": 6, "magnetic_order": "none"}, "notes_on_the_results": {"notes": ["Every transition is moved up by 1.47 eV, which makes the least direct gap 3.65 eV, as in HSE06. That is also its band gap, to within 0.02 eV.", "The transition across r²SCAN's least direct gap, at the zone-boundary point k = (0.5, 0.5, −0.5), is forbidden or nearly so: its Kane energy 2|p|²/m is under 0.01 eV. No transition at that point up to 3.0 eV higher has a mean Kane energy of 1 eV.", "Direct absorption that is under 1 per μm, but can still matter in a thick piece, begins at the least direct gap of 3.65 eV.", "Some polarisation reaches 1 per μm at 4.05 eV, and at 4.90 eV all of them do, a spread of 0.85 eV. The first polarisation lies along b and the last at 11° from c, 90° apart.", "Up to 11 eV, the mean ε₂, smoothed by 0.1 eV, has peaks of 0.26 at 5.0 eV, 3.1 at 7.0 eV, 2.5 at 8.8 eV and 2.5 at 9.3 eV."]}, "run_times": {"this_property": ["HSE06 single point with band energies (12 atoms, 75 k-points, bands at 6 k-points): 24 s on 16 vCPUs (Intel Xeon).", "r²SCAN single point with independent-particle optics (12 atoms, 147 k-points, 77 bands, k·p interpolation between the k-points): 65 s on 4 vCPUs (Intel Xeon).", "r²SCAN single point with independent-particle optics (12 atoms, 147 k-points, 1 k-point for the optics, 22 empty bands): 25 s on 4 vCPUs (Intel Xeon).", "Together these used 12 vCPU-minutes."]}}